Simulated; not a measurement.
{"formula": "CrSn3(PO4)6", "space_group": "R3", "property": "band gap under pressure", "method": {"name": "r²SCAN, from cells of slightly less and more volume with the shape and atoms relaxed, at 0 K", "program": "dft", "known_error": "In our tests of r²SCAN on nine mostly stiff crystals without moments, the gap's dE/d ln V was on average 1.0 eV from the measured one and its dE/dP 7 meV per GPa, though a soft crystal's error per GPa can be many times that."}, "notes": ["The slopes leave out spin–orbit coupling, which can change them."], "caution": "Some of these results are doubtful; see the notes after them.", "structure": {"cell": {"a": 8.418, "c": 22.153}, "sites": [["Cr", "3a", 0, 0, -0.0006], ["Sn", "3a", 0, 0, 0.2117], ["Sn", "3a", 0, 0, 0.5007], ["Sn", "3a", 0, 0, 0.7176], ["P", "9b", 0.003, 0.2835, 0.1067], ["P", "9b", 0.0132, 0.7215, 0.6074], ["O", "9b", 0.0602, 0.84, 0.2636], ["O", "9b", 0.0002, 0.179, 0.0477], ["O", "9b", -0.033, 0.1807, 0.7663], ["O", "9b", 0.0841, 0.8565, 0.5549], ["O", "9b", 0.1323, 0.6568, 0.333], ["O", "9b", 0.1865, 0.446, 0.8251], ["O", "9b", 0.2012, 0.4357, 0.1162], ["O", "9b", 0.1571, 0.6579, 0.618]], "relaxed_in": "r²SCAN", "starting_structure": "a calculated one from the Materials Project"}, "values": {"gap_slope_with_pressure_meV_per_GPa": 17.2, "gap_slope_with_log_volume_eV": -1.05, "least_direct_gap_slope_with_log_volume_eV": -0.92, "hydrostatic_bulk_modulus_GPa": 60.8}, "ground_state": {"method": "r²SCAN", "program": "dft", "energy_above_hull_meV_per_atom": 68, "band_gap_eV": 0.91, "band_gap_with_spin_orbit_eV": 0.9, "magnetic_order": "none"}, "notes_on_the_results": {"notes": ["With 2% less and more volume (steps of 0.02 in ln V), and the shape and atoms relaxed, the pressure changes by +1.26 and −1.17 GPa, which is a bulk modulus of 60.8 GPa. Each 1% of volume changes a by 0.29% and c by 0.42%.", "The r²SCAN gap changes by +21 meV when squeezed and by −20 meV when stretched, so dE/d ln V is −1.05 eV and dE/dP is 17.2 meV per GPa.", "The least direct gap changes by +20 meV when squeezed and by −17 meV when stretched, so its dE/d ln V is −0.92 eV and its dE/dP is 15.2 meV per GPa.", "A slope of under 1 eV in the volume is within the method's error, so even its sign is unsure.", "The remaining notes are on the crystal's structure and ground state.", "The crystal's relaxation moved far from the starting structure.", "At its size, the gap in r²SCAN is typically 20 to 40% too narrow, by our tests, and can be under half the real one."]}, "run_times": {"this_property": ["r²SCAN relaxation in a fixed cell, 5 runs (34 atoms, 98 k-points): from 29 s (2 steps) to 76 s (7 steps) on 16 vCPUs (Intel Xeon), summing to 4.4 min.", "r²SCAN single point with band energies, 3 runs (34 atoms, 4×4×4 k-mesh, bands at 32 k-points): 20 to 49 s each on 16 vCPUs (Intel Xeon), summing to 1.8 min.", "Together these used 99 vCPU-minutes."]}}